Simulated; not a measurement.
{"formula": "CdS", "space_group": "F-43m", "property": "a dopant's or impurity's charge states, levels and formation energy", "of": {"defect": "interstitial Ti"}, "series": ["Guests between the atoms in CdS (F-43m)", "Ti between the atoms in different crystals"], "results": {"r²SCAN": {"method": {"name": "r²SCAN supercell at one k-point, searched from several starting structures in PBEsol, corrected for its size, and set against HSE06's band edges, with the energies of the states that are stable or nearly so from a larger supercell of 128 atoms", "program": "VASP 6.6.1 for the supercells and the alignment of the band edges, and our DFT code for the host's permittivities, gap in HSE06 and competing phases, with our own scripts for the search, the relaxations and the size correction", "known_error": "As it's run here, against 10 measured levels of interstitials (all in Si or Ge), this method was 0.08 eV off on average, or 7% of the gap (18% at worst), where guessing mid-gap is 27% off. Any that it didn't find in the gap (2) count as at its edge. That passed our mark. The tests of the method as it's run here weren't blind: the calculation, and our rules for which values count, were refined after results on those cases had been seen, though nothing was fitted to them. Formation energies were checked only for 8 interstitial 3d metals in Si, and were 0.43 eV (16%) from measured ones on average, and mostly too low.", "formation_energies": "They are VASP's, all lowered by 0.15 eV, which is our DFT code's difference from it on single points at a charge of +3, each with its own elements. That is because VASP's PAW files here are lighter."}, "values": {"host_band_gap_in_HSE06_eV": 2.11, "stable_charges": [4, 3, 2, 1], "further_charges_may_be_stable": true, "transition_levels": [{"charges": "+4/+3", "above_valence_band_eV": 0.56, "below_conduction_band_eV": 1.54}, {"charges": "+3/+2", "above_valence_band_eV": 1.17, "below_conduction_band_eV": 0.94}, {"charges": "+2/+1", "above_valence_band_eV": null, "below_conduction_band_eV": null}], "formation_energy_with_fermi_level_at_valence_band_top_eV": {"+4": -2.41, "+3": -1.85, "+2": -0.69, "+1": null}, "formation_energy_with_fermi_level_in_mid_gap_eV": 1.31, "growth_for_these_energies": {"favours_the_defect": "most", "chemical_potentials_from_elements_at_0_K_eV": {"Ti": -1.74}, "in_equilibrium_with": ["elemental Cd", "solid Ti₃S₄ (structure by analogy)"]}, "unpaired_electrons": {"+4": 0, "+3": 1, "+2": 2}, "capture_of_a_carrier": {"charge_before": 2, "captures": "hole", "zero_phonon_line_eV": 1.17, "relaxation_energy_eV": 0.65, "mean_phonon_energy_meV": 33, "huang_rhys_factor": 19.8, "classical_barrier_to_nonradiative_capture_eV": 0.1, "emission_peak_if_radiative_eV": 0.52, "emission_width_at_300_K_eV": 0.46}}, "bader_charges": {"method": "Bader's partition of r²SCAN's density in our DFT code, on VASP's structures and spins, in units of e. They are usually much smaller than formal charges.", "by_the_cell's_charge": {"+4": {"guest": 1.8, "nearest_neighbours": [{"element": "S", "count": 4, "mean_charge": -0.94, "in_the_perfect_crystal": -0.94}]}, "+3": {"guest": 1.62, "nearest_neighbours": [{"element": "S", "count": 4, "mean_charge": -1.01, "in_the_perfect_crystal": -0.94}]}, "+2": {"guest": 1.35, "nearest_neighbours": [{"element": "S", "count": 4, "mean_charge": -1.04, "in_the_perfect_crystal": -0.94}]}}}, "second_code": {"method": "Our DFT code repeated the stable states in r²SCAN as single points on VASP's structures and spins, with its own PAW files and its own energies of the elements. It then searched each for a lower electronic state, with the spin free and the atoms held. The structures, the band edges, any change in a larger supercell and any hydrogen-like estimate are taken from the first calculation, so those aren't checked.", "levels_above_valence_band": {"(+4/+3)": {"VASP_eV": 0.56, "dft_eV": 0.56, "difference_as_percent_of_the_gap": 0.0}, "(+3/+2)": {"VASP_eV": 1.17, "dft_eV": 1.2, "difference_as_percent_of_the_gap": 1.6}}, "formation_energy_from_the_elements_in_mid_gap": {"dft_eV": -0.43, "difference_as_percent": -52.5}, "search_by_charge": {"+4": "It found no state more than 0.05 eV lower.", "+3": "It found no state more than 0.05 eV lower.", "+2": "It found no state more than 0.05 eV lower."}}, "g0w0": {"method": "Our DFT code ran G₀W₀ from r²SCAN, without spin–orbit coupling, on the host's own cell, with a k-mesh of 4×4×4, and on the defect's closed shells, with the supercell's 54 sites and one k-point. A closed shell's quasiparticle gives the level with the atoms held, and our own code corrects that for the cell's size, taking its charge as a point. VASP's energy of the relaxation that follows is added where an electron leaves, and subtracted where one arrives. A level that takes several electrons at once is the mean of its steps. These levels weren't converged in the cell's size or checked against measurements, and a d or f level can depend strongly on the functional from which G₀W₀ starts.", "host's_gap_eV": 2.37, "levels": {"(+4/+3)": {"r²SCAN's_level_as_percent_of_HSE06's_gap": 27, "G₀W₀'s_level_above_its_valence_band_eV": 0.78, "as_percent_of_its_gap": 33, "steps": [{"from_charge": 4, "to_charge": 3, "G₀W₀'s_level_with_the_atoms_held_eV": 1.07, "r²SCAN's_relaxation_energy_eV": 0.41, "change_in_a_larger_supercell_eV": 0.12}]}}}}, "HSE06": {"method": {"name": "HSE06 supercell at one k-point, with the atoms relaxed from where r²SCAN left them after a search in PBEsol, and corrected for its size, with r²SCAN's changes of energy in a larger supercell of 128 atoms", "program": "Our DFT code, after the semilocal runs in VASP 6.6.1, with our own scripts for the search, the relaxations and the size correction", "known_error": "As it's run here, against 9 measured levels of interstitials (all in Si or Ge), this method was 0.13 eV off on average, or 12% of the gap (28% at worst), where guessing mid-gap is 26% off. Any that it didn't find in the gap (2) count as at its edge. That missed our pass mark, since it lacked over a fifth of the levels. It gave no value for 1 more. The tests of the method as it's run here weren't blind: the calculation, and our rules for which values count, were refined after results on those cases had been seen, though nothing was fitted to them."}, "values": {"host_band_gap_eV": 2.11, "stable_charges": null, "transition_levels": [{"charges": "+4/+3", "above_valence_band_eV": 0.31, "below_conduction_band_eV": 1.79}, {"charges": "+3/+2", "above_valence_band_eV": 1.14, "below_conduction_band_eV": 0.96}, {"charges": "+2/+1", "above_valence_band_eV": null, "below_conduction_band_eV": null}, {"charges": "+1/0", "above_valence_band_eV": null, "below_conduction_band_eV": null}], "capture_of_a_carrier": {"charge_before": 2, "captures": "hole", "zero_phonon_line_eV": 1.14, "relaxation_energy_eV": 0.66, "mean_phonon_energy_meV": 35, "huang_rhys_factor": 18.9, "classical_barrier_to_nonradiative_capture_eV": 0.09, "emission_peak_if_radiative_eV": 0.49, "emission_width_at_300_K_eV": 0.46}}}, "DD-RSH-CAM": {"method": {"name": "DD-RSH-CAM supercell at one k-point, with the atoms relaxed from where r²SCAN left them after a search in PBEsol, and corrected for its size, with r²SCAN's changes of energy in a larger supercell of 128 atoms", "program": "Our DFT code, after the semilocal runs in VASP 6.6.1, with our own scripts for the search, the relaxations and the size correction", "known_error": "As it's run here, against 9 measured levels of interstitials (all in Si or Ge), this method was 0.23 eV off on average, or 20% of the gap (54% at worst), and mostly too high, where guessing mid-gap is 26% off. Any that it didn't find in the gap (2) count as at its edge. That missed our pass mark, since it lacked over a fifth of the levels. It gave no value for 1 more. The tests of the method as it's run here weren't blind: the calculation, and our rules for which values count, were refined after results on those cases had been seen, though nothing was fitted to them."}, "values": {"host_band_gap_eV": 2.68, "stable_charges": null, "transition_levels": [{"charges": "+4/+3", "above_valence_band_eV": 0.3, "below_conduction_band_eV": 2.38}, {"charges": "+3/+2", "above_valence_band_eV": 1.29, "below_conduction_band_eV": 1.39}, {"charges": "+2/+1", "above_valence_band_eV": null, "below_conduction_band_eV": null}, {"charges": "+1/0", "above_valence_band_eV": null, "below_conduction_band_eV": null}]}}}, "formation_energy_from_the_elements_in_mid_gap": {"about": "The guest comes from its element at 0 K, and any atom that it replaces returns to its own, so no compound limits their chemical potentials. The Fermi level is in the middle of HSE06's gap, and each method has its own lowest charge there. The elements have r²SCAN's structures and magnetic orders in each method, but for weak moments and moves worth under 0.05 eV, and any change that r²SCAN found in a larger supercell is added in each. Unless it's noted otherwise, the r²SCAN and rev-vdW-DF2 values are VASP's, shifted by our DFT code's difference from it on single points in r²SCAN. The HSE06 value comes from the same code and supercells as its levels, with no dispersion forces. The rev-vdW-DF2 value comes from single points in VASP on r²SCAN's structures and spins, at each charge within 0.5 eV of the lowest in r²SCAN. HSE06's and rev-vdW-DF2's formation energies haven't been checked against measurements.", "r²SCAN": {"program": "VASP, shifted towards our DFT code", "charge": 3, "energy_eV": -0.43}, "HSE06": {"no_value": "It isn't settled in this method."}, "rev-vdW-DF2": {"program": "VASP, shifted towards our DFT code", "charge": 3, "energy_eV": -0.07}, "agreement": {"on_the_sign": "too near zero to tell", "spread_eV": 0.36, "spread_as_percent_of_the_mean_size": 144}}, "explaining_quantities": {"about": "These are for the first supercell, and the charges that came out stable, except those whose energy is only an estimate. Each functional relaxes from the last one's structure, and stops once it's predicted to gain under 8 meV more (16 in r²SCAN, after its first step), so distances may be a few hundredths of an Å off its own minimum, or still the last one's. One k-point can split bonds that should be equal, by as much as 6% for a soft centre in a narrow gap, and so a splitting of that size doesn't show a real distortion. A guest's move off its site may be false too. Orbitals are Kohn–Sham ones at the supercell's one k-point, which misses the band edges, and count from that functional's own valence-band top with no correction for the cell's charge, so they aren't transition levels. The nearest atoms needn't all be bonded.", "host_band_edges_on_r²SCAN's_structure_with_the_mean_potentials_aligned": {"r²SCAN": {"valence_band_top_eV": 0.0, "conduction_band_bottom_eV": 1.53}, "HSE06": {"valence_band_top_eV": -0.39, "conduction_band_bottom_eV": 1.72}}, "host_static_permittivity_in_r²SCAN_principal_values": [9.1, 9.1, 9.1], "r²SCAN": {"moments_and_shares": "within VASP's atomic spheres", "by_charge": {"+4": {"nearest_atoms_Å": {"S": [2.29, 2.29, 2.29, 2.3]}, "largest_move_of_a_host_atom_Å": 0.33, "the_cell's_moment_μB": 0, "highest_filled_orbital": {"eV": -0.2, "percent_on_the_guest": 1}, "lowest_empty_orbital": {"eV": 1.38, "percent_on_the_guest": 86}}, "+3": {"nearest_atoms_Å": {"S": [2.38, 2.38, 2.38, 2.39]}, "largest_move_of_a_host_atom_Å": 0.29, "the_cell's_moment_μB": 1, "moment_on_the_guest_μB": 0.88, "highest_filled_orbital": {"eV": 1.06, "percent_on_the_guest": 84}, "lowest_empty_orbital": {"eV": 1.6, "percent_on_the_guest": 86}}, "+2": {"nearest_atoms_Å": {"S": [2.48, 2.49, 2.49, 2.49]}, "largest_move_of_a_host_atom_Å": 0.24, "the_cell's_moment_μB": 2, "moment_on_the_guest_μB": 1.57, "highest_filled_orbital": {"eV": 1.58, "percent_on_the_guest": 85}, "lowest_empty_orbital": {"eV": 2.24, "percent_on_the_guest": 9}}}}, "HSE06": {"moments_and_shares": "Hirshfeld's and Voronoi's, in our DFT code", "by_charge": {"+4": {"is_settled": false, "nearest_atoms_Å": {"S": [2.26, 2.26, 2.27, 2.27]}, "largest_move_of_a_host_atom_Å": 0.33, "the_cell's_moment_μB": 0, "highest_filled_orbital": {"eV": -0.23, "percent_on_the_guest": 0}, "lowest_empty_orbital": {"eV": 2.33, "percent_on_the_guest": 67}}, "+3": {"is_settled": false, "nearest_atoms_Å": {"S": [2.37, 2.37, 2.37, 2.37]}, "largest_move_of_a_host_atom_Å": 0.29, "the_cell's_moment_μB": 1, "moment_on_the_guest_μB": 0.87, "highest_filled_orbital": {"eV": 0.42, "percent_on_the_guest": 63}, "lowest_empty_orbital": {"eV": 2.65, "percent_on_the_guest": 34}}, "+2": {"is_settled": false, "nearest_atoms_Å": {"S": [2.47, 2.48, 2.48, 2.49]}, "largest_move_of_a_host_atom_Å": 0.23, "the_cell's_moment_μB": 2, "moment_on_the_guest_μB": 1.61, "highest_filled_orbital": {"eV": 1.25, "percent_on_the_guest": 71}, "lowest_empty_orbital": {"eV": 2.87, "percent_on_the_guest": 3}}}}, "DD-RSH-CAM": {"moments_and_shares": "Hirshfeld's and Voronoi's, in our DFT code", "by_charge": {"+4": {"is_settled": false, "nearest_atoms_Å": {"S": [2.27, 2.27, 2.27, 2.27]}, "largest_move_of_a_host_atom_Å": 0.33, "the_cell's_moment_μB": 0, "highest_filled_orbital": {"eV": -0.25, "percent_on_the_guest": 0}, "lowest_empty_orbital": {"eV": 3.05, "percent_on_the_guest": 36}}, "+3": {"is_settled": false, "nearest_atoms_Å": {"S": [2.36, 2.36, 2.36, 2.37]}, "largest_move_of_a_host_atom_Å": 0.29, "the_cell's_moment_μB": 1, "moment_on_the_guest_μB": 0.89, "highest_filled_orbital": {"eV": -0.2, "percent_on_the_guest": 11}, "lowest_empty_orbital": {"eV": 3.33, "percent_on_the_guest": 15}}, "+2": {"is_settled": false, "nearest_atoms_Å": {"S": [2.48, 2.48, 2.48, 2.49]}, "largest_move_of_a_host_atom_Å": 0.24, "the_cell's_moment_μB": 2, "moment_on_the_guest_μB": 1.66, "highest_filled_orbital": {"eV": 0.68, "percent_on_the_guest": 66}, "lowest_empty_orbital": {"eV": 3.48, "percent_on_the_guest": 2}}}}}, "structure": {"host": {"relaxed_in": "r²SCAN", "relaxed_by": "our DFT code", "cell": {"a": 5.878}, "sites": [["Cd", "4a", 0, 0, 0], ["S", "4c", 0.25, 0.25, 0.25]], "starting_structure": "a measured one from the Crystallography Open Database"}, "defect_in_r²SCAN": {"supercell_vectors_Å": [[-8.816, 0.0, 8.816], [0.0, 8.816, 8.816], [-8.816, 8.816, 0.0]], "the_16_nearest_atoms_from_the_guest_by_charge_Å": {"+4": [["S", -1.32, -1.33, -1.32], ["S", 1.32, -1.32, 1.32], ["S", 1.33, 1.32, -1.32], ["S", -1.32, 1.32, 1.33], ["Cd", 0.0, 0.01, -3.25], ["Cd", 0.0, -3.25, -0.01], ["Cd", -3.26, 0.02, 0.0], ["Cd", 3.26, 0.01, -0.01], ["Cd", 0.0, 0.02, 3.26], ["Cd", 0.0, 3.26, 0.0], ["S", -4.43, -1.52, 1.5], ["S", -1.51, 4.42, -1.52], ["S", 1.52, 4.43, 1.51], ["S", -1.5, -1.52, 4.43], ["S", 1.51, -1.51, -4.43], ["S", 4.43, -1.52, -1.51]], "+3": [["S", -1.36, 1.39, 1.37], ["S", -1.37, -1.39, -1.37], ["S", 1.37, 1.39, -1.37], ["S", 1.37, -1.4, 1.37], ["Cd", -3.19, 0.02, 0.0], ["Cd", 0.01, 0.02, -3.19], ["Cd", 0.0, 0.01, 3.19], ["Cd", 3.19, 0.02, -0.01], ["Cd", 0.0, -3.22, 0.0], ["Cd", 0.01, 3.23, -0.01], ["S", -4.42, -1.5, 1.5], ["S", 1.5, -1.5, -4.43], ["S", -1.5, -1.51, 4.43], ["S", -4.43, 1.5, -1.51], ["S", 4.43, -1.51, -1.5], ["S", 1.51, 1.5, 4.43]], "+2": [["S", -1.43, 1.44, 1.42], ["S", 1.44, 1.44, -1.43], ["S", -1.42, -1.48, -1.42], ["S", 1.43, -1.47, 1.42], ["Cd", -0.01, 0.0, 3.12], ["Cd", -3.13, -0.01, 0.0], ["Cd", 0.02, -0.01, -3.13], ["Cd", 3.14, -0.01, -0.01], ["Cd", 0.0, 3.17, -0.01], ["Cd", 0.01, -3.19, -0.01], ["S", 1.51, 1.47, 4.42], ["S", -4.42, 1.47, -1.51], ["S", -1.49, 1.46, -4.43], ["S", -1.5, -1.51, 4.42], ["S", -4.42, -1.51, 1.49], ["S", 4.44, 1.46, 1.5]]}}}, "notes": {"on all the methods": ["Charges from +4 to 0 were calculated, in a supercell of 54 atoms whose images lie 12.5 Å apart. There, at one mean-value k-point, away from Γ, VASP relaxed 74 defect structures with PBEsol, and then, with r²SCAN, the best at each charge that the defect held. A relaxation stops, often at its first step in the second functional, once it is predicted to gain under 4 meV more in the first or 8 meV in the second (16 after its first step), and that gain is counted. One that runs out of steps may have up to 50 meV left. The size correction (after Kumagai and Oba) uses a static permittivity of 9.1. Of the structures in PBEsol, 48 began from random places, at charges of +4, +3, +2 and +1, and two of these came to no usable end. Where PBEsol left other forms near the best there, the lowest few were relaxed in r²SCAN too. Last, six in PBEsol began from the best structure of a nearby charge. That stage found no clearly lower state that is counted.", "Only its likeliest places and some random ones were calculated, so a lower one may have been missed.", "A guest that takes a host atom's site, and leaves that atom between the others, can count as this defect too, but the search often misses such forms. The values aren't compared with those of the two as separate defects, which may cost less.", "Only the nearest neighbours are listed, so longer bonds may be left out.", "Every value leaves out spin–orbit coupling, which in r²SCAN narrows the host's gap by 0.02 eV (1%).", "The host was relaxed with its symmetry kept. On a coarser k-mesh that both codes took, VASP's gap with the supercell's PAW files differs from our DFT code's in HSE06 by −0.006 eV (−0.3%), and in DD-RSH-CAM by +0.008 eV (+0.3%).", "DD-RSH-CAM's share of exact exchange comes from the electronic permittivity in r²SCAN, and wasn't made self-consistent. Fitted to the screening in the random-phase approximation on r²SCAN's bands, its inverse range is 1.23 Å⁻¹.", "The search can still miss a lower structure. In 91 settled defects of a random sample, twelve further random starting structures at each charge that they held lowered the least energy at some Fermi level by over 0.1 eV in 11, in r²SCAN's first supercell. The median of those falls was 0.4 eV (17% of the gap), and the largest 1.9 eV. Counting unstable charges too, 27 of 424 states fell by over 0.1 eV. This record's values include no such further random structures.", "To scale any error here, 0.1 eV is 4.7% of this crystal's gap in HSE06. The tests and other runs of ours that the methods' notes cite mostly used earlier builds of the programs."], "on r²SCAN": ["Aligned by the mean electrostatic potential, HSE06's valence-band top lies 0.39 eV below r²SCAN's, and its conduction-band bottom 0.19 eV above r²SCAN's, whose gap is 1.53 eV with the supercell's settings. Unless it is said below, a deep level stays put while those edges move, so its depth changes by that edge's shift.", "With r²SCAN, VASP also relaxed the states that are stable or nearly so in a larger supercell, of 128 atoms whose images lie 16.6 Å apart, and corrected them likewise. That changed their energies by −0.22 eV at +4, −0.09 eV at +3, −0.05 eV at +2 and −0.10 eV at +1. The results include those changes, while the structures and the relaxation that follows a capture are the first cell's. Any other charge takes the change of the nearest one that was repeated. Counting from the valence-band top, the first cell alone gave (+4/+3) at 0.44 eV; (+3/+2) at 1.12 eV; (+2/+1) not settled; (+1/0) not settled. A still larger cell might move (+4/+3) by up to as much again, either way.", "The level (+2/+1) isn't given: a further electron may well be held like the one before it, but this method can't show how deeply. It isn't known whether the defect can turn negative.", "At a charge of +4, it has 4 S at 2.29 Å. At a charge of +3, with one unpaired electron and 98% of the atoms' spin on one Ti, it has 4 S at 2.38 Å. At a charge of +2, with two unpaired electrons and 94% of the atoms' spin on one Ti, it has 4 S at 2.49 Å.", "From its element at 0 K, whatever else that would form, it costs 1.74 eV less.", "At a charge of +2 the defect can capture a hole from the valence-band top, which frees 1.17 eV. The atoms then move, by 2.7 amu^½ Å in mass-weighted distance, and give 0.65 eV to phonons, so the emission peaks at 0.52 eV. Of that relaxation, 0.22 eV is the correction for the cell's size, mostly for the ions' polarisation beyond it. The motion and its forces are only those within the cell. By the forces that set off that motion, the phonons' mean energy is 33 meV, and so the Huang–Rhys factor is 20. That makes the band 0.34 eV wide at half its height in the cold, and 0.46 eV at 300 K. The two states' parabolas cross 0.10 eV up, which is the classical barrier to capture without light. Any error in HSE06's gap passes into these energies. Stiff modes rule the phonons' mean energy, so the Huang–Rhys factor is a lower bound. This isn't the light of a transition within Ti's own d or f shells, which wasn't calculated. In our tests of an earlier version of this method in GaN, emission peaks were 0.15 to 0.9 eV too low, or 4 to 26% of its gap.", "Where Ti has a partly filled d or f shell, its levels are less sure, since r²SCAN misplaces such a shell. At a charge of +1 a state with one unpaired electron lay lowest in PBEsol, but had some of its charge in a band. So the one that was kept, with three unpaired electrons, may be an excited state, and that charge more stable than it seems.", "These further numbers aren't settled. By r²SCAN's own states, at +4, +3, +2, +1 and 0, (+2/+1) lies 0.03 eV inside the conduction band, and (+1/0) lies 0.66 eV inside the conduction band. A carrier in a wide orbital is counted from its band edge there, and moves with it from r²SCAN to HSE06. The energy of so spread an electron depends on the cell. At its one k-point, the perfect crystal's lowest empty level lies 0.88 eV above the conduction-band bottom.", "Whether a charge more negative than +1 is stable isn't known, since that turns on an energy that this method can't give.", "These numbers aren't settled, and are only for information. With the Fermi level at the valence-band top, the formation energy came out at 1.31 eV or less at a charge of +1 and 3.39 eV or less at 0. A bound isn't a run's energy, but that of the next charge with a weakly bound carrier added.", "With the Fermi level less than 0.62 eV above the valence-band top its energy is below zero, so it would form until it had pushed the Fermi level back.", "The size correction reaches 3.3 eV in the first supercell, so the energy at a charge of +4 and +3 is less sure.", "The chemical potentials rest on energies at 0 K in r²SCAN, by our DFT code, of the elements, the host and any competing phases, each relaxed within its symmetry and searched for lower magnetic states in small cells. Those phases were picked from lists of known and predicted crystals by earlier calculations and learned potentials' estimates, so one may have been missed. Unmeasured cells that seem to be only the host with a little of the guest weren't counted.", "The potentials depend on a compound of which our lists have no measured structure. If it isn't really so stable, the defect would usually cost less."], "on HSE06": ["Our DFT code then relaxed the perfect cell and six of the defect's structures in HSE06, on the same lattice. The perfect cell's atoms hardly moved. The valence-band top is the perfect cell's highest level, moved by HSE06's step from its k-point to the true top, and the gap of 2.1 eV is HSE06's by our DFT code.", "At each structure's end our DFT code searched for a lower electronic state, with the net spin free. The atoms were held in that search, so it can miss a state that is lower only once they have moved. For the states that count it found none more than 0.03 eV lower.", "With r²SCAN, VASP also relaxed the states that are stable or nearly so in a larger supercell, of 128 atoms whose images lie 16.6 Å apart, and corrected them likewise. That changed their energies by −0.22 eV at +4, −0.09 eV at +3, −0.05 eV at +2 and −0.10 eV at +1. HSE06 wasn't run in that cell, and its energies at those charges are given the same changes. A still larger cell might move a level by up to as much again, either way. Any other charge takes the change of the nearest one that was repeated.", "As the Fermi level rises through the gap, the defect's charge seems to go from +4 to +3, then +2, then +1, then 0. (+4/+3) lies 0.31 eV above the valence-band top and 1.79 eV below the conduction-band bottom. (+3/+2) lies 1.14 eV above the valence-band top and 0.96 eV below the conduction-band bottom. (+2/+1) isn't settled: at a charge of +1, a further electron may well be held like the one before it, but this method can't show by how much. (+1/0) isn't settled: at a charge of +1, a further electron may well be held like the one before it, but this method can't show by how much. It isn't known whether the defect can turn negative.", "Counting from the valence-band top, the study from r²SCAN's energies, in the same gap, has (+4/+3) at 0.56 eV; (+3/+2) at 1.17 eV; (+2/+1) not settled; (+1/0) not settled. Not all of that study's levels are settled.", "At a charge of +4, it has 4 S at 2.27 Å. At a charge of +3, with one unpaired electron and 85% of the atoms' spin on one Ti, it has 4 S at 2.37 Å. At a charge of +2, with two unpaired electrons and 81% of the atoms' spin on one Ti, it has 4 S at 2.48 Å.", "In HSE06 some of the charge is in a band at a charge of 0, so that state is left out.", "The defect's own relaxation in HSE06 gained 0.01 eV at +4, 0.01 eV at +3, 0.01 eV at +2 and 0.02 eV at +1.", "At a charge of +2 the defect can capture a hole from the valence-band top, which frees 1.14 eV. The atoms then move, by 2.5 amu^½ Å in mass-weighted distance, and give 0.66 eV to phonons, so the emission peaks at 0.49 eV. Of that relaxation, 0.23 eV is the correction for the cell's size, mostly for the ions' polarisation beyond it. The motion and its forces are only those within the cell. By the forces that set off that motion, the phonons' mean energy is 35 meV, and so the Huang–Rhys factor is 19. That makes the band 0.35 eV wide at half its height in the cold, and 0.46 eV at 300 K. The two states' parabolas cross 0.09 eV up, which is the classical barrier to capture without light. Any error in HSE06's gap passes into these energies. Stiff modes rule the phonons' mean energy, so the Huang–Rhys factor is a lower bound. This isn't the light of a transition within Ti's own d or f shells, which wasn't calculated. This hybrid's light, as it's calculated here, wasn't checked against measurement.", "Where Ti has a partly filled d or f shell, its levels are less sure, since its starting structures and spins come from semilocal functionals, and a hybrid too can misplace such a shell.", "These further numbers aren't settled. States at a charge of +1 and 0 aren't counted, since some of the charge is in a band. If they are counted, then by HSE06's own states, at +4, +3, +2, +1 and 0, (+2/+1) lies 0.21 eV inside the conduction band, and (+1/0) lies 0.67 eV inside the conduction band. The energy of so spread an electron depends on the cell. At its one k-point, the perfect crystal's lowest empty level lies 0.92 eV above the conduction-band bottom, and the electron gains up to 0.10 eV by exchange with itself."], "on DD-RSH-CAM": ["Our DFT code then relaxed the perfect cell and six of the defect's structures in DD-RSH-CAM, on the same lattice. The perfect cell's atoms hardly moved. The valence-band top is the perfect cell's highest level, moved by DD-RSH-CAM's step from its k-point to the true top, and the gap of 2.7 eV is DD-RSH-CAM's by our DFT code. DD-RSH-CAM's share of exact exchange falls from 100% at short range to 18% at long range, which is the inverse of the crystal's electronic permittivity, and is half way between at 0.4 Å.", "At each structure's end our DFT code searched for a lower electronic state, with the net spin free. The atoms were held in that search, so it can miss a state that is lower only once they have moved. For the states that count it found none more than 0.03 eV lower.", "With r²SCAN, VASP also relaxed the states that are stable or nearly so in a larger supercell, of 128 atoms whose images lie 16.6 Å apart, and corrected them likewise. That changed their energies by −0.22 eV at +4, −0.09 eV at +3, −0.05 eV at +2 and −0.10 eV at +1. DD-RSH-CAM wasn't run in that cell, and its energies at those charges are given the same changes. A still larger cell might move a level by up to as much again, either way. Any other charge takes the change of the nearest one that was repeated.", "It isn't known whether the defect can turn negative.", "Counting from the valence-band top, the study from r²SCAN's energies, in HSE06's gap of 2.1 eV, has (+4/+3) at 0.56 eV; (+3/+2) at 1.17 eV; (+2/+1) not settled; (+1/0) not settled. That puts (+4/+3) 1.54 eV and (+3/+2) 0.94 eV below HSE06's conduction-band bottom. Not all of that study's levels are settled.", "At a charge of +4, it has 4 S at 2.27 Å. At a charge of +3, with one unpaired electron and 87% of the atoms' spin on one Ti, it has 4 S at 2.36 Å. At a charge of +2, with two unpaired electrons and 83% of the atoms' spin on one Ti, it has 4 S at 2.48 Å.", "In DD-RSH-CAM some of the charge is in a band at a charge of 0, so that state is left out.", "The defect's own relaxation in DD-RSH-CAM gained 0.03 eV at +4, 0.01 eV at +3, 0.01 eV at +2 and 0.02 eV at +1.", "The atoms then move, by 2.5 amu^½ Å in mass-weighted distance, and give 0.63 eV to phonons, so the emission peaks at 0.76 eV. Of that relaxation, 0.07 eV is the correction for the cell's size, mostly for the ions' polarisation beyond it. The motion and its forces are only those within the cell. By the forces that set off that motion, the phonons' mean energy is 37 meV, and so the Huang–Rhys factor is 17. That makes the band 0.36 eV wide at half its height in the cold, and 0.46 eV at 300 K. The two states' parabolas cross 0.23 eV up, which is the classical barrier to capture without light. Any error in DD-RSH-CAM's gap passes into these energies. Stiff modes rule the phonons' mean energy, so the Huang–Rhys factor is a lower bound. This isn't the light of a transition within Ti's own d or f shells, which wasn't calculated. This hybrid's light, as it's calculated here, wasn't checked against measurement.", "Where Ti has a partly filled d or f shell, its levels are less sure, since its starting structures and spins come from semilocal functionals, and a hybrid too can misplace such a shell.", "These further numbers aren't settled. States at a charge of +1 and 0 aren't counted, since some of the charge is in a band. If they are counted, then by DD-RSH-CAM's own states, at +4, +3, +2, +1 and 0, (+2/+1) lies 0.04 eV inside the conduction band, and (+1/0) lies 0.75 eV inside the conduction band. The energy of so spread an electron depends on the cell. At its one k-point, the perfect crystal's lowest empty level lies 0.96 eV above the conduction-band bottom, and the electron gains up to 0.29 eV by exchange with itself."]}, "run_times": ["HSE06 single point, with a search for lower states, in our DFT code, 2 runs (54 to 55 atoms): 259 to 934 s each on 8 vCPUs (AMD EPYC).", "HSE06 relaxation, with a search for lower states, in our DFT code, 7 runs (54 to 55 atoms): 117 to 1,709 s each on 8 vCPUs (AMD EPYC, Intel Xeon).", "HSE06 band edges of the host in our DFT code (2 atoms): 27 s on 16 vCPUs (Intel Xeon).", "DD-RSH-CAM single point, with a search for lower states, in our DFT code, 2 runs (54 to 55 atoms): 482 to 732 s each on 8 vCPUs (Intel Xeon).", "DD-RSH-CAM relaxation, with a search for lower states, in our DFT code, 7 runs (54 to 55 atoms): 222 to 2,023 s each on 8 vCPUs (AMD EPYC, Intel Xeon).", "DD-RSH-CAM band edges of the host in our DFT code (2 atoms): 34 s on 16 vCPUs (Intel Xeon).", "HSE06 single point of a reference in our DFT code (2 atoms): 21 s on 8 vCPUs (AMD EPYC).", "r²SCAN single point, with a search for lower states, in our DFT code, 4 runs (54 to 55 atoms): 43 to 244 s each on 8 vCPUs (AMD EPYC, Intel Xeon).", "r²SCAN single point of a reference in our DFT code (2 atoms): 8 s on 8 vCPUs (AMD EPYC).", "G₀W₀ of the host in our DFT code (2 atoms): 7 s on 16 vCPUs (AMD EPYC).", "G₀W₀ of a doped supercell in our DFT code (55 atoms): 248 s on 16 vCPUs (AMD EPYC)."]}